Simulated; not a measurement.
{"formula": "KZnF3", "space_group": "Pm-3m", "property": "spin–orbit splittings at the band edges", "method": {"name": "r²SCAN with spin–orbit coupling", "program": "dft", "known_error": "In our tests on 11 semiconductors with no atom heavier than tellurium, r²SCAN's split-off energies were typically 5% under the measured ones (in Carrier and Wei, arXiv:cond-mat/0403409), while its gaps are usually too narrow, and its spin splittings have had only one test against measurement (Sakano et al., arXiv:1205.3005)."}, "notes": ["The bands, and so the gap, were made self-consistent with spin–orbit coupling, with no atom moved.", "The crystal has an inversion, which with time reversal keeps every level twofold, so no band's spins are split.", "The remaining notes are on the crystal's structure and ground state.", "The gap of a halide in r²SCAN is typically 25 to 35% too narrow, by our tests."], "structure": {"cell": {"a": 4.046}, "sites": [["K", "1a", 0, 0, 0], ["Zn", "1b", 0.5, 0.5, 0.5], ["F", "3c", 0, 0.5, 0.5]], "relaxed_in": "r²SCAN", "starting_structure": "a calculated one from the Open Quantum Materials Database"}, "values": {"r²SCAN_gap_without_the_coupling_eV": 4.64, "r²SCAN_gap_with_the_coupling_eV": 4.63, "valence_top_at": "R", "conduction_bottom_at": "Γ", "valence_spin_splitting_meV": 0, "valence_spin_splitting_coefficient_α_eV_Å": 0, "conduction_spin_splitting_meV": 0, "conduction_spin_splitting_coefficient_α_eV_Å": 0}, "ground_state": {"method": "r²SCAN", "program": "dft", "energy_above_hull_meV_per_atom": 0, "magnetic_order": "none"}, "notes_on_the_results": {"notes": ["Without the coupling, neither edge is a threefold level that lies clear of the other bands, so no split-off energy is given.", "The remaining notes are on the crystal's structure and ground state.", "The crystal's relaxation began in space group I4/mcm with 10 atoms in the primitive cell, and ended within 0.03 Å of the higher symmetry of space group Pm-3m."]}, "run_times": {"this_property": ["r²SCAN+SOC single point with band energies (5 atoms, 128 k-points, with a search for the band edges over many further k-points): 7 s on 4 vCPUs (Intel Xeon)."]}}